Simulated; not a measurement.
{"material": "amorphous SiO₂/largely crystalline HfO₂ with an oxide layer of 50% Be and 50% Sn", "family": "dipole layers between amorphous silica and largely crystalline hafnia", "design": {"dopant": "Sn", "codopant": "Be", "share": 50}, "added_cations_1e14_per_cm2": {"Be": 3.63, "Sn": 3.63}, "method": "Learned potentials made this structure. NEP89 quenched the two films, and PET-MAD relaxed them, and then, with every mass set to 25 u, melted the middle of the stack at 5000 K, held it at 3200 K for 4.5 ps, cooled it to 1400 K in 9 ps and then to 100 K, and relaxed it. r²SCAN at 500 eV (PAW, Γ point, dipole correction) then relaxed it for up to 12 steps, towards 0.12 eV/Å. Atoms tagged 0 stayed where the potentials put them, and those tagged 2 moved as one body. The undoped stacks' and crystalline oxides' values were calculated beforehand in the DFT code, with the same PAW files. A threshold shift is the vacuum step of a blank, which is the same stack with a layer of HfO₂, less this stack's.", "check_against_measurements": "This method missed its check: for six elements, differences between mean shifts were 0.32 V off, where 0.25 was allowed and predicting no change gives 0.44. That supports a large change's direction, and not its size. The other quantities are unchecked. No measured shift was compared for Be. No measured shift was compared for Sn.", "limits": "There is no silicon channel, gate metal or fixed charge, and the layer was put at the interface by hand. The potentials have no explicit long-range electrostatics. PET-MAD's energies favour large dipoles more than r²SCAN's do, so it probably exaggerates differences between layers. The slab's free faces can set its gap. The melt's height is fixed by an assumed volume for each oxide, which the added thickness mostly repeats.", "note": "This is one small glass. Its step scatters from glass to glass by 0.6 to 1.2 V, depending on the layer, so only the mean of many is a prediction. A state's shares are as the DFT code divides it among the atoms, and another division would give other shares.", "zero_of_the_shifts": "The blank only adds HfO₂ to HfO₂, which should shift nothing, yet its vacuum step lies 0.26 ± 0.05 V from that of the stack with no layer, for an unknown cause. So the zero of these shifts is unsure by about that much, and those from the blank were mostly more negative than the measured ones.", "threshold_shift_of_all_cells_V": {"mean": -0.002, "standard_error": 0.074, "cells": 120, "mean_from_the_stack_with_no_layer": 0.257}, "r2SCAN": {"vacuum_step_hafnia_less_silica_eV": -2.632, "slab_gap_eV": 3.204, "highest_filled_state_shares": {"Si": 0.03, "O": 0.95, "Hf": 0.01, "Sn": 0.01, "Be": 0.0}, "lowest_empty_state_shares": {"Si": 0.02, "O": 0.56, "Hf": 0.11, "Sn": 0.3, "Be": 0.01}, "threshold_shift_V": 0.327, "largest_force_left_eV_per_angstrom": 0.099, "dopants": {"Be": {"effective_coordination_number": 3.3, "oxygen_bond_angstrom": 1.618, "share_of_its_oxygens_on_Si": 0.36, "share_of_its_oxygens_on_Hf": 0.64}, "Sn": {"effective_coordination_number": 4.85, "oxygen_bond_angstrom": 2.01, "share_of_its_oxygens_on_Si": 0.42, "share_of_its_oxygens_on_Hf": 0.47}}, "Si_O_Si_bridges": 42, "oxygens_on_one_Si": 12, "O_O_bonds": 0}, "structure_from_the_learned_potentials": {"cell_angstrom": [10.5, 10.5, 29.0], "elements": "Si O Si Si Si O O Si O O Si O O O O O Si O Si O O O O Si O Si Si O O O O Si O O O Si Si Si O O O Si Si Si Si O Si O O O O O O Si O O Si O O O O O O O O O Si O O Si O O Hf Hf O O O O Hf O Hf O O O O O O O Hf O O O O Hf Hf O O O Hf Hf O O Hf Hf O O O Hf O O O O O O O Hf Hf O Hf O O O O O O O O Hf O Hf O Hf Hf O O Hf O Hf O Hf O Hf Hf O O O Sn Be Sn Be O O O O Be O O O O O Sn Sn O Be", "tags": "00010100000110000111010101100011010000111011011010101100001101001110101121222121112211121121222212212221221122112221221111221112121121122122111111111111111111111111", "positions_angstrom": [[4.517, 4.554, 6.458], [3.075, 4.313, 7.152], [4.161, 9.939, 6.476], [6.781, 9.089, 12.333], [8.043, 7.101, 6.541], [4.194, 0.598, 10.548], [4.951, 3.144, 5.802], [3.866, 0.668, 8.956], [1.1, 3.578, 8.818], [8.564, 9.489, 8.907], [5.426, 1.963, 6.819], [10.31, 2.281, 12.71], [10.101, 0.263, 10.796], [9.339, 2.092, 8.547], [1.422, 2.11, 6.711], [8.844, 5.83, 5.945], [1.598, 0.598, 7.292], [6.112, 9.834, 13.582], [3.534, 0.901, 12.017], [7.592, 10.028, 11.302], [9.036, 8.365, 6.603], [3.27, 4.424, 13.276], [6.899, 2.22, 7.384], [9.151, 7.341, 12.396], [2.257, 0.732, 8.77], [5.293, 6.604, 11.438], [8.966, 9.648, 10.48], [7.51, 6.721, 8.039], [4.508, 1.939, 8.173], [8.569, 0.456, 6.65], [10.434, 5.872, 15.197], [8.995, 5.099, 15.401], [5.689, 4.797, 7.565], [2.357, 6.855, 14.253], [2.621, 10.382, 6.256], [6.006, 6.187, 8.338], [9.541, 4.578, 6.66], [8.461, 1.982, 7.165], [5.758, 8.158, 11.528], [5.673, 6.089, 9.939], [9.408, 8.14, 11.012], [9.264, 9.726, 7.44], [2.753, 5.861, 12.926], [6.125, 5.488, 14.227], [1.624, 3.633, 7.266], [1.949, 1.081, 11.792], [0.35, 0.9, 12.142], [5.227, 0.574, 6.004], [8.928, 5.782, 12.423], [0.638, 4.596, 6.401], [3.696, 6.534, 11.782], [5.017, 7.252, 7.617], [0.16, 9.863, 16.004], [4.712, 10.104, 14.382], [9.304, 4.631, 8.294], [4.519, 5.859, 5.467], [5.155, 7.275, 5.99], [0.322, 10.137, 7.484], [7.961, 8.247, 13.146], [3.672, 10.21, 13.144], [6.736, 7.377, 5.606], [5.745, 3.853, 14.176], [4.384, 8.617, 5.569], [4.37, 9.854, 8.115], [10.274, 7.777, 13.567], [9.77, 3.794, 10.664], [0.773, 6.556, 13.989], [8.979, 3.137, 6.144], [5.566, 5.011, 17.87], [10.008, 3.449, 9.179], [4.485, 2.135, 12.654], [8.487, 0.997, 14.804], [3.743, 2.882, 22.012], [9.256, 9.656, 14.674], [8.986, 1.471, 21.527], [3.745, 1.51, 23.487], [1.996, 4.0, 21.71], [2.518, 0.394, 17.452], [0.244, 2.885, 22.008], [7.502, 5.409, 19.323], [7.174, 3.73, 18.075], [9.121, 3.746, 14.501], [5.492, 1.471, 21.526], [3.741, 6.769, 23.458], [7.271, 10.469, 19.806], [7.149, 7.826, 19.726], [3.731, 0.01, 19.593], [1.998, 9.256, 21.698], [5.515, 6.494, 19.239], [7.459, 9.325, 15.98], [7.244, 4.33, 23.531], [0.386, 2.545, 19.895], [3.74, 4.327, 23.533], [0.247, 8.14, 21.979], [5.492, 5.478, 23.096], [8.992, 3.997, 21.716], [5.182, 6.476, 15.041], [3.749, 9.566, 23.517], [8.996, 0.215, 23.104], [9.062, 6.666, 19.368], [5.491, 3.998, 21.72], [0.246, 4.33, 23.525], [7.246, 8.136, 21.983], [2.007, 6.806, 19.404], [0.243, 6.77, 23.45], [5.489, 6.725, 21.504], [3.766, 2.567, 19.845], [5.543, 1.16, 19.471], [5.501, 9.254, 21.701], [1.996, 6.729, 21.5], [0.34, 5.542, 18.939], [8.961, 2.89, 18.596], [7.241, 1.512, 23.488], [0.248, 9.567, 23.517], [0.245, 1.511, 23.478], [7.345, 9.18, 18.085], [3.748, 8.137, 21.98], [7.241, 6.77, 23.459], [0.119, 3.69, 18.029], [0.26, 7.92, 19.949], [3.521, 3.925, 16.147], [9.212, 8.239, 18.105], [8.988, 6.726, 21.501], [7.25, 9.567, 23.522], [5.603, 10.375, 17.767], [3.855, 7.881, 19.747], [10.373, 2.413, 16.357], [1.995, 5.478, 23.089], [7.551, 2.758, 16.294], [7.241, 2.884, 22.014], [8.973, 4.868, 17.023], [3.74, 9.29, 17.99], [8.993, 5.478, 23.091], [1.12, 5.739, 12.594], [6.992, 2.635, 19.89], [5.498, 0.216, 23.105], [1.999, 1.473, 21.525], [9.025, 1.09, 19.45], [8.996, 9.255, 21.699], [1.999, 0.216, 23.102], [1.963, 2.864, 17.994], [3.905, 3.756, 18.012], [2.04, 1.305, 19.372], [3.442, 5.44, 19.093], [8.281, 0.487, 17.666], [5.097, 1.055, 15.128], [3.836, 2.989, 14.487], [0.27, 8.942, 18.621], [6.881, 0.874, 16.131], [5.938, 2.97, 12.797], [6.092, 5.827, 12.617], [0.27, 0.008, 19.114], [5.489, 2.44, 17.859], [2.385, 1.642, 14.612], [5.091, 7.664, 15.944], [0.004, 10.324, 13.305], [1.87, 8.303, 18.068], [7.607, 5.762, 14.905], [5.381, 7.776, 17.59], [7.221, 2.968, 12.111], [1.249, 1.001, 16.02], [8.982, 3.706, 12.41], [4.362, 9.049, 15.588], [8.956, 2.425, 15.427]]}, "structure_after_r2SCAN": {"cell_angstrom": [10.5, 10.5, 29.0], "elements": "Si O Si Si Si O O Si O O Si O O O O O Si O Si O O O O Si O Si Si O O O O Si O O O Si Si Si O O O Si Si Si Si O Si O O O O O O Si O O Si O O O O O O O O O Si O O Si O O Hf Hf O O O O Hf O Hf O O O O O O O Hf O O O O Hf Hf O O O Hf Hf O O Hf Hf O O O Hf O O O O O O O Hf Hf O Hf O O O O O O O O Hf O Hf O Hf Hf O O Hf O Hf O Hf O Hf Hf O O O Sn Be Sn Be O O O O Be O O O O O Sn Sn O Be", "tags": "00010100000110000111010101100011010000111011011010101100001101001110101121222121112211121121222212212221221122112221221111221112121121122122111111111111111111111111", "positions_angstrom": [[4.517, 4.554, 6.458], [3.075, 4.313, 7.152], [4.161, 9.939, 6.476], [6.775, 8.973, 12.307], [8.043, 7.101, 6.541], [4.211, 0.524, 10.534], [4.951, 3.144, 5.802], [3.866, 0.668, 8.956], [1.1, 3.578, 8.818], [8.564, 9.489, 8.907], [5.426, 1.963, 6.819], [10.248, 2.111, 12.638], [10.155, 0.05, 10.826], [9.339, 2.092, 8.547], [1.422, 2.11, 6.711], [8.844, 5.83, 5.945], [1.598, 0.598, 7.292], [6.112, 9.713, 13.558], [3.534, 0.775, 11.992], [7.612, 9.924, 11.316], [9.036, 8.365, 6.603], [3.245, 4.274, 13.191], [6.899, 2.22, 7.384], [9.101, 7.172, 12.326], [2.257, 0.732, 8.77], [5.267, 6.512, 11.416], [8.965, 9.523, 10.469], [7.51, 6.721, 8.039], [4.508, 1.939, 8.173], [8.569, 0.456, 6.65], [10.376, 5.711, 15.099], [8.963, 4.907, 15.328], [5.689, 4.797, 7.565], [2.302, 6.68, 14.201], [2.621, 10.382, 6.256], [6.006, 6.187, 8.338], [9.541, 4.578, 6.66], [8.461, 1.982, 7.165], [5.724, 8.068, 11.521], [5.663, 6.032, 9.923], [9.337, 7.977, 10.946], [9.264, 9.726, 7.44], [2.719, 5.714, 12.863], [6.111, 5.334, 14.15], [1.624, 3.633, 7.266], [1.959, 0.987, 11.775], [0.379, 0.749, 12.14], [5.227, 0.574, 6.004], [8.881, 5.621, 12.421], [0.638, 4.596, 6.401], [3.674, 6.428, 11.76], [5.017, 7.252, 7.617], [0.158, 9.592, 15.975], [4.696, 9.954, 14.335], [9.304, 4.631, 8.294], [4.519, 5.859, 5.467], [5.155, 7.275, 5.99], [0.322, 10.137, 7.484], [7.933, 8.086, 13.099], [3.665, 10.055, 13.093], [6.736, 7.377, 5.606], [5.73, 3.708, 14.115], [4.384, 8.617, 5.569], [4.37, 9.854, 8.115], [10.253, 7.628, 13.468], [9.798, 3.783, 10.672], [0.727, 6.385, 13.896], [8.979, 3.137, 6.144], [5.61, 4.738, 17.777], [10.008, 3.449, 9.179], [4.488, 1.987, 12.643], [8.493, 0.765, 14.699], [3.788, 2.559, 21.876], [9.284, 9.429, 14.606], [9.031, 1.148, 21.39], [3.79, 1.186, 23.35], [2.041, 3.677, 21.573], [2.538, 0.119, 17.297], [0.289, 2.562, 21.871], [7.547, 5.117, 19.232], [7.219, 3.455, 17.979], [9.08, 3.559, 14.426], [5.537, 1.148, 21.39], [3.786, 6.446, 23.321], [7.314, 10.161, 19.682], [7.19, 7.529, 19.585], [3.76, -0.282, 19.449], [2.043, 8.933, 21.562], [5.551, 6.222, 19.113], [7.475, 9.072, 15.866], [7.289, 4.007, 23.394], [0.432, 2.241, 19.762], [3.785, 4.004, 23.396], [0.292, 7.816, 21.842], [5.537, 5.155, 22.959], [9.037, 3.674, 21.579], [5.137, 6.315, 14.927], [3.794, 9.242, 23.38], [9.041, -0.108, 22.967], [9.11, 6.363, 19.208], [5.536, 3.674, 21.584], [0.291, 4.007, 23.388], [7.291, 7.813, 21.846], [2.045, 6.522, 19.266], [0.288, 6.446, 23.314], [5.534, 6.402, 21.368], [3.805, 2.265, 19.725], [5.575, 0.864, 19.337], [5.546, 8.931, 21.564], [2.041, 6.406, 21.363], [0.399, 5.251, 18.797], [9.013, 2.615, 18.477], [7.286, 1.188, 23.351], [0.293, 9.244, 23.38], [0.29, 1.188, 23.341], [7.378, 8.894, 17.958], [3.793, 7.814, 21.843], [7.286, 6.447, 23.322], [0.168, 3.403, 17.906], [0.296, 7.622, 19.81], [3.515, 3.795, 16.08], [9.248, 7.954, 17.968], [9.033, 6.403, 21.364], [7.295, 9.243, 23.385], [5.643, 10.11, 17.646], [3.89, 7.591, 19.62], [10.395, 2.165, 16.217], [2.04, 5.155, 22.952], [7.576, 2.505, 16.196], [7.286, 2.56, 21.877], [8.992, 4.638, 16.944], [3.757, 9.02, 17.836], [9.038, 5.154, 22.954], [1.095, 5.581, 12.507], [7.052, 2.316, 19.762], [5.544, -0.108, 22.968], [2.044, 1.15, 21.388], [9.061, 0.801, 19.312], [9.041, 8.932, 21.562], [2.044, -0.108, 22.966], [2.008, 2.573, 17.87], [3.94, 3.49, 17.925], [2.073, 1.002, 19.232], [3.486, 5.154, 19.005], [8.301, 0.228, 17.545], [5.08, 0.875, 15.111], [3.806, 2.864, 14.423], [0.31, 8.649, 18.474], [6.897, 0.627, 16.023], [5.92, 2.817, 12.756], [6.092, 5.696, 12.55], [0.306, -0.29, 18.983], [5.519, 2.178, 17.75], [2.385, 1.493, 14.537], [5.116, 7.483, 15.842], [0.125, 10.208, 13.364], [1.901, 8.026, 17.935], [7.569, 5.59, 14.884], [5.414, 7.521, 17.463], [7.179, 2.811, 12.023], [1.249, 0.726, 15.871], [8.928, 3.539, 12.348], [4.354, 8.86, 15.513], [8.966, 2.199, 15.316]]}, "run_times": ["melt and quench of 2 cells with the learned potential PET-MAD, 64 runs (164 atoms): 2,167 to 7,486 s each on 4 vCPUs (AMD EPYC, Intel Xeon).", "r²SCAN relaxation, 128 runs (164 atoms): 135 to 988 s each on 16 vCPUs (AMD EPYC, Intel Xeon).", "HSE06 single point, 4 runs (164 atoms): 730 to 1,393 s each on 16 vCPUs (AMD EPYC, Intel Xeon)."]}